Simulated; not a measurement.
{"formula": "SrTeO4", "space_group": "Pbcn", "property": "refractive index and optical absorption", "method": {"name": "r²SCAN by independent particles, moved to HSE06's gap, without excitons, local fields, phonons or spin–orbit coupling", "program": "dft", "known_error": "In our tests on 54 crystals with direct gaps over 1.2 eV, it missed the refractive index measured below the gap by 3% on average, while Abbe numbers were about a quarter too high, and absorption near the edge was often only half the measured."}, "notes": ["If p, d or f levels of Te form a band edge, spin–orbit coupling mixes them, which can brighten a weak or forbidden transition, though not one that parity forbids, and can shrink the spread between polarisations.", "The remaining notes are on the crystal's structure and ground state.", "The gap in r²SCAN is typically 20 to 30% too narrow, by our tests."], "values": {"refractive_index_at_long_wavelengths": 1.77, "electronic_permittivity": 3.13, "refractive_index_at_589_nm": 1.79, "refractive_index_at_589_nm_by_polarisation": {"along a": 1.77, "along b": 1.82, "along c": 1.8}, "birefringence_at_long_wavelengths": 0.04, "birefringence_at_589_nm": 0.044, "abbe_number": 42, "onset_of_direct_absorption_at_1_per_μm_eV": 4.91, "onset_above_band_gap_eV": 0.59, "onset_of_direct_absorption_at_10_per_μm_eV": 5.4, "direct_absorption_at_589_nm_per_μm": 0, "efficiency_of_an_ideal_solar_cell_0.5_μm_thick_by_direct_absorption_percent": 0.0}, "structure": {"cell": {"a": 5.6, "b": 13.15, "c": 5.03}, "sites": [["Sr", "4c", 0, 0.1664, 0.25], ["Te", "4c", 0, 0.4302, 0.25], ["O", "8d", 0.1874, 0.4577, 0.5724], ["O", "8d", 0.2143, 0.3333, 0.1314]], "relaxed_in": "r²SCAN", "starting_structure": "a measured one from the Crystallography Open Database"}, "ground_state": {"method": "r²SCAN", "program": "dft", "energy_above_hull_meV_per_atom": 0, "magnetic_order": "none"}, "notes_on_the_results": {"notes": ["Every transition is moved up by 1.14 eV, which makes the least direct gap 4.34 eV, as in HSE06. That is also its band gap, to within 0.02 eV.", "The transition across r²SCAN's least direct gap, at Γ, is weak: its Kane energy 2|p|²/m is 0.18 eV, as a mean over polarisations (0.55 along a, 0.00 along b and 0.00 along c). That is summed over the 3 transitions within about 0.03 eV of the lowest. The first transition at that point whose mean Kane energy is 1 eV or more lies 0.57 eV higher.", "Direct absorption that is under 1 per μm, but can still matter in a thick piece, begins at the least direct gap of 4.34 eV.", "Some polarisation reaches 1 per μm at 4.53 eV, and at 5.19 eV all of them do, a spread of 0.65 eV. By axis, it is first reached at 4.53 eV along a, 5.19 eV along b and 4.90 eV along c.", "Up to 11 eV, the mean ε₂, smoothed, has peaks of 2.1 at 6.1 eV, 4.0 at 9.5 eV and 5.6 at 10.5 eV.", "The onsets share the error of HSE06's gap. In our tests on crystals other than halides to which it gave 4 to 6 eV, HSE06 missed 14 measured band gaps by 0.4 eV on average, nearly always too narrow, and 28 edges of absorption by as much, either way."]}, "run_times": {"this_property": ["HSE06 single point with band energies (24 atoms, 18 k-points, bands at 1 k-point): 32 s on 16 vCPUs (Intel Xeon).", "r²SCAN single point with independent-particle optics, 2 runs (24 atoms, 48 k-points): 31 s (1 k-point for the optics, 60 empty bands) and 9.3 min (97 empty bands) on 4 vCPUs (AMD EPYC).", "Together these used 48 vCPU-minutes."]}}